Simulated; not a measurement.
{"formula": "CsGaBr4", "space_group": "Pnma", "property": "electronic permittivity and Born charges", "method": {"name": "HSE06 perturbation theory, with the ions held, on the structure from r²SCAN+rVV10", "program": "dft", "known_error": "In our tests of HSE06 on 19 crystals without moments, the electronic permittivity was typically 2% from the measured one, and at worst 35% too low."}, "notes": ["The indices and the reflectance, at normal incidence, hold well below the gap and above the vibrations, and the polarisability is by Clausius and Mossotti's relation. A single permittivity is a mean over directions, and the single index and the reflectance follow from the mean electronic permittivity. The principal indices are listed lowest first, and the birefringence is their spread.", "Tensors have x along a and y in the plane of a and b, and a Born tensor is that of the atom at its site's listed position, with a row for each direction of the field. An element's sites are numbered in the structure's order.", "The structure's stability wasn't tested in HSE06.", "The remaining notes are on the crystal's structure and ground state.", "The gap of a halide in r²SCAN+rVV10 is typically 25 to 35% too narrow, by our tests."], "caution": "Some of these results are doubtful; see the notes after them.", "values": {"electronic_permittivity": 2.88, "refractive_index": 1.7, "principal_refractive_indices": [1.692, 1.697, 1.699], "birefringence": 0.007, "reflectance_below_the_gap": 0.067, "electronic_polarisability_Å3_per_formula_unit": 20.2, "electronic_permittivity_tensor": [[2.88, 0, 0], [0, 2.89, 0], [0, 0, 2.86]], "born_charges_e": [{"site": "Cs", "mean": 1.37, "tensor": [[1.45, 0, -0.06], [0, 1.33, 0], [-0.05, 0, 1.33]]}, {"site": "Ga", "mean": 2.44, "tensor": [[2.41, 0, 0.13], [0, 2.46, 0], [-0.09, 0, 2.43]]}, {"site": "Br1", "mean": -0.92, "tensor": [[-1.14, 0, 0.38], [0, -0.63, 0], [0.52, 0, -1.0]]}, {"site": "Br2", "mean": -0.93, "tensor": [[-1.37, 0, 0.55], [0, -0.56, 0], [0.51, 0, -0.87]]}, {"site": "Br3", "mean": -0.98, "tensor": [[-0.67, 0, -0.02], [0, -1.3, 0.5], [0.03, 0.44, -0.95]]}]}, "structure": {"cell": {"a": 12.1, "b": 7.414, "c": 9.825}, "sites": [["Cs", "4c", 0.1807, 0.25, 0.1742], ["Ga", "4c", 0.0731, 0.25, 0.6922], ["Br", "4c", 0.2302, 0.25, 0.5551], ["Br", "4c", 0.4088, 0.25, 0.9302], ["Br", "8d", 0.0824, -0.0018, 0.8352]], "relaxed_in": "r²SCAN+rVV10", "starting_structure": "a calculated one from the Materials Project"}, "ground_state": {"method": "r²SCAN+rVV10", "program": "dft", "energy_above_hull_meV_per_atom": 10, "magnetic_order": "none"}, "notes_on_the_results": {"notes": ["Those differ slightly, which adds to the error of any difference between the runs, and can by itself fail a check.", "The field's k-mesh was a little too coarse. So HSE06's response is corrected by two thirds of the change that r²SCAN shows from that mesh to a converged one, since HSE06's electronic permittivity changed by about that share in our tests. Uncorrected, the mean electronic permittivity is 2.85.", "The remaining notes are on the crystal's structure and ground state.", "The crystal lies 10 meV per atom above another structure of this formula, one built by analogy with a form of CsFeI₄, in space group P2_1/c."]}, "run_times": {"this_property": ["HSE06 single point (24 atoms, 4 k-points): 18 s on 16 vCPUs (AMD EPYC).", "HSE06 DFPT permittivity and Born charges with their ground state (24 atoms, 4 k-points): 16 min on 32 vCPUs (AMD EPYC).", "r²SCAN DFPT permittivity and Born charges with their ground state (24 atoms, 4 k-points): 89 s on 16 vCPUs (AMD EPYC).", "r²SCAN DFPT permittivity and Born charges with their ground state (24 atoms, 12 k-points, further k-points of its own for the field's response): 63 s on 16 vCPUs (AMD EPYC).", "Together these used 9.3 vCPU-hours."]}}